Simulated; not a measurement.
{"formula": "MgMnGa2", "space_group": "P4/mmm", "property": "magnetic ground state among collinear orders", "method": {"name": "r²SCAN", "program": "dft", "known_error": "On metals of V to Ni other than oxides and halides in our tests, it told rightly whether a magnet has a net moment or is an antiferromagnet in 82 of 96, made strong magnets' net moments 14% too large on average, and gave moments to 13 of 22 that have no magnetic order. Its competing phases and elements may have used any of our builds. Put on one zero, their energies agreed within 0.13 meV per atom in nine of ten, but about one magnetic run in fifty ended in another state."}, "notes": ["The moments are spins alone, and a site's is that within a sphere whose radius is about 0.4 of its atom's shortest bond.", "Plain r²SCAN's moments in the antiferromagnetic metals that we tested were about right where the measured ones are large, but 1 to 2 μB too high where those are about 2 μB or less. Plain r²SCAN also gives moments, small or large, to many metals that have no magnetic order."], "caution": "Some of these results are doubtful; see the notes after them.", "values": {"magnetic_order": "antiferromagnetic", "kind_of_order_is_decided_in_this_method": true, "net_moment_μB_per_formula_unit": 0.0, "site_moments_μB": {"Mn": [3.8, -3.8]}, "list_of_orders": [{"order": "the ground state's order (spins opposed in all of the Mn–Mn pairs at 3.99 Å and all at 4.05 Å)", "energy_meV_per_magnetic_atom": -35}, {"order": "parallel spins", "energy_meV_per_magnetic_atom": 0}, {"order": "spins opposed in all of the Mn–Mn pairs at 3.99 Å and none at 4.05 Å", "energy_meV_per_magnetic_atom": 157}, {"order": "spins opposed in none of the Mn–Mn pairs at 3.99 Å and half at 4.05 Å", "energy_meV_per_magnetic_atom": 160}]}, "structure": {"cell": {"a": 4.087, "c": 3.878}, "sites": [["Mg", "1a", 0, 0, 0], ["Mn", "1c", 0.5, 0.5, 0], ["Ga", "2e", 0, 0.5, 0.5]], "relaxed_in": "r²SCAN", "starting_structure": "a calculated one from the Alexandria database"}, "ground_state": {"method": "r²SCAN", "program": "dft", "energy_above_hull_meV_per_atom": 51}, "notes_on_the_results": {"notes": ["By their coarse meshes of k-points, the list's energies can be several meV off.", "Spins are opposed in all of the Mn–Mn pairs at 3.88 Å and in all at 4.09 Å. The spins form alternating (111) layers, 2.3 Å apart.", "This is the lowest state found from six collinear starts. The list's distances and energies, per Mn, are from rougher runs with fewer k-points, on the structure relaxed from parallel spins. With the two compared states relaxed and with the full k-points, this state lies 50 meV per Mn below parallel spins. The list leaves out further states, from +161 up."]}}